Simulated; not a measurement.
{"material": "amorphous Al₀.₅B₀.₅O₁.₀₉N₀.₂₇ on GaN", "family": "amorphous insulators on GaN and silicon carbide", "design": {"channel": "GaN", "host": "B", "guest": "Al", "share": 0.5, "nitrogen": 0.2}, "what": "one periodic stack of amorphous Al₀.₅B₀.₅O₁.₀₉N₀.₂₇ and GaN(0001), with two interfaces", "formula": "Al30Ga120B30H18N138O72", "method": "Quenched from the melt with the learned potential PET-MAD, and partly relaxed in r²SCAN with the channel's inner planes held. The barriers use this stack's line-up, HSE06 edges for the channel, and dielectric-dependent PBE0 edges for the vibrating glass. The channel is two mirrored halves, whose backs are capped with hydrogen and face each other across a gap.", "check_against_measurements": {"summary": "Barriers for holes were compared with 18 photoemission values from three groups, mostly of simple oxides on GaN. A change of insulator within one group's values was 0.63 eV off, against 1.03 eV for predicting no change, but among the metal oxides alone it was hardly better than predicting no change. Barriers for electrons failed the same check (1.6 eV off, no better than no change), and oxynitrides, the interface's own dipole and the other properties are unchecked.", "properties": {"barrier for holes": {"bar": "missed, with an error in a change of 0.63 eV, where 0.5 was allowed and predicting no change gives 1.03", "least_change_taken_as_resolved": "0.65 eV"}}, "failed": {"barrier for electrons": "an error in a change of 1.63 eV, against a bar of 0.50 and 1.60 for predicting no change"}}, "known_limit": "Against 12 measured cases on GaN and SiC, ten of this method's conduction edges were within about 0.8 eV, as often high as low. MgO's was about 3 eV too low, and that of an oxide of Al and Ti 1.5 eV too high. So a change in the barrier for electrons between insulators was no better than predicting none.", "caveats": ["By our own rule, a cell is partly crystallised if its cations' strongest Bragg peak is over half a perfect crystal's. Glassy ones have 0.15 to 0.4 of it, and some lie between.", "The hybrid's gaps of these glasses can miss those of real films by about 2 eV either way. Silica's is 9.9 eV against a measured 8.9 (Afanas'ev and Stesmans, 2000), and MgO's barriers on GaN are 2.3 eV for holes and 0.1 for electrons, against a measured 1.2 and 2.8 (Supardan and colleagues, 2019)."], "against_photoemission": "This very pair wasn't compared. In the check's Al₂O₃ on GaN, the insulator's conduction edge over the channel's valence edge is 0.13 eV above the median of 3 series of measurements (whose values span 0.8 eV), and the barrier for holes is within 0.1 eV of the median of 2 series of measurements (whose values span 0.8 eV). In the check's Al₀.₆₄Ti₀.₃₆O₁.₆₈ on GaN, the insulator's conduction edge over the channel's valence edge is 1.55 eV above one group's measured value, and the barrier for holes is 0.66 eV above one group's measured value. Nitrogen moves the valence edge, and this design may miss by another amount.", "quench_ps": 14.7, "partly_crystallised": false, "strongest_bragg_peak_of_the_cations": 0.155, "barriers_ev": {"electrons": 3.592, "holes": 0.21}, "r2scan_gap_at_one_k_point_ev": 0.614, "largest_force_left_ev_angstrom": 0.094, "structure_from_learned_potential": {"lattice_angstrom": [[9.567, 5.524, 0.0], [-9.567, 5.524, 0.0], [0.0, 0.0, 47.37]], "sites_fractional": [["Ga", 0.0047, 0.4957, 0.591], ["Ga", 0.1624, 0.828, 0.5943], ["Ga", 0.992, 0.0032, 0.5932], ["Ga", 0.1665, 0.3198, 0.5889], ["Ga", 0.3291, 0.6628, 0.5901], ["Ga", 0.3321, 0.1698, 0.5902], ["Ga", 0.5015, 0.4975, 0.5906], ["Ga", 0.6629, 0.8309, 0.5909], ["Ga", 0.4945, 0.9942, 0.5906], ["Ga", 0.6674, 0.3302, 0.5914], ["Ga", 0.8386, 0.6656, 0.5942], ["Ga", 0.828, 0.1583, 0.5969], ["N", 0.1667, 0.6676, 0.5778], ["N", 0.3283, 0.998, 0.5799], ["N", 0.1598, 0.1561, 0.576], ["N", 0.3299, 0.4937, 0.5795], ["N", 0.4947, 0.8282, 0.5767], ["N", 0.5036, 0.3332, 0.5776], ["N", 0.6704, 0.6663, 0.5792], ["N", 0.8248, 0.9976, 0.5783], ["N", 0.665, 0.1613, 0.5802], ["N", 0.8368, 0.4971, 0.5789], ["N", 0.9998, 0.8365, 0.5809], ["N", 0.997, 0.3223, 0.5805], ["Ga", 0.1668, 0.6677, 0.5369], ["Ga", 0.332, 0.9991, 0.5377], ["Ga", 0.1652, 0.1645, 0.5359], ["Ga", 0.3332, 0.4996, 0.5369], ["Ga", 0.5, 0.8331, 0.5364], ["Ga", 0.5009, 0.3332, 0.5367], ["Ga", 0.6685, 0.6676, 0.5376], ["Ga", 0.8326, 0.0005, 0.5376], ["Ga", 0.6674, 0.1659, 0.538], ["Ga", 0.8337, 0.5003, 0.5376], ["Ga", 0.0001, 0.8342, 0.5385], ["Ga", 0.9982, 0.3308, 0.5378], ["N", 0.0, 0.5, 0.524], ["N", 0.1667, 0.8333, 0.524], ["N", 0.0, 0.0, 0.524], ["N", 0.1667, 0.3333, 0.524], ["N", 0.3333, 0.6667, 0.524], ["N", 0.3333, 0.1667, 0.524], ["N", 0.5, 0.5, 0.524], ["N", 0.6667, 0.8333, 0.524], ["N", 0.5, 0.0, 0.524], ["N", 0.6667, 0.3333, 0.524], ["N", 0.8333, 0.6667, 0.524], ["N", 0.8333, 0.1667, 0.524], ["Ga", 0.0, 0.5, 0.4827], ["Ga", 0.1667, 0.8333, 0.4827], ["Ga", 0.0, 0.0, 0.4827], ["Ga", 0.1667, 0.3333, 0.4827], ["Ga", 0.3333, 0.6667, 0.4827], ["Ga", 0.3333, 0.1667, 0.4827], ["Ga", 0.5, 0.5, 0.4827], ["Ga", 0.6667, 0.8333, 0.4827], ["Ga", 0.5, 0.0, 0.4827], ["Ga", 0.6667, 0.3333, 0.4827], ["Ga", 0.8333, 0.6667, 0.4827], ["Ga", 0.8333, 0.1667, 0.4827], ["N", 0.1667, 0.6667, 0.4691], ["N", 0.3333, 1.0, 0.4691], ["N", 0.1667, 0.1667, 0.4691], ["N", 0.3333, 0.5, 0.4691], ["N", 0.5, 0.8333, 0.4691], ["N", 0.5, 0.3333, 0.4691], ["N", 0.6667, 0.6667, 0.4691], ["N", 0.8333, 1.0, 0.4691], ["N", 0.6667, 0.1667, 0.4691], ["N", 0.8333, 0.5, 0.4691], ["N", 0.0, 0.8333, 0.4691], ["N", 1.0, 0.3333, 0.4691], ["Ga", 0.1667, 0.6667, 0.4278], ["Ga", 0.3333, 1.0, 0.4278], ["Ga", 0.1667, 0.1667, 0.4278], ["Ga", 0.3333, 0.5, 0.4278], ["Ga", 0.5, 0.8333, 0.4278], ["Ga", 0.5, 0.3333, 0.4278], ["Ga", 0.6667, 0.6667, 0.4278], ["Ga", 0.8333, 1.0, 0.4278], ["Ga", 0.6667, 0.1667, 0.4278], ["Ga", 0.8333, 0.5, 0.4278], ["Ga", 0.0, 0.8333, 0.4278], ["Ga", 1.0, 0.3333, 0.4278], ["N", 0.0, 0.5, 0.4143], ["N", 0.1667, 0.8333, 0.4143], ["N", 0.0, 0.0, 0.4143], ["N", 0.1667, 0.3333, 0.4143], ["N", 0.3333, 0.6667, 0.4143], ["N", 0.3333, 0.1667, 0.4143], ["N", 0.5, 0.5, 0.4143], ["N", 0.6667, 0.8333, 0.4143], ["N", 0.5, 0.0, 0.4143], ["N", 0.6667, 0.3333, 0.4143], ["N", 0.8333, 0.6667, 0.4143], ["N", 0.8333, 0.1667, 0.4143], ["Ga", 0.0, 0.5, 0.373], ["Ga", 0.1667, 0.8333, 0.373], ["Ga", 0.0, 0.0, 0.373], ["Ga", 0.1667, 0.3333, 0.373], ["Ga", 0.3333, 0.6667, 0.373], ["Ga", 0.3333, 0.1667, 0.373], ["Ga", 0.5, 0.5, 0.373], ["Ga", 0.6667, 0.8333, 0.373], ["Ga", 0.5, 0.0, 0.373], ["Ga", 0.6667, 0.3333, 0.373], ["Ga", 0.8333, 0.6667, 0.373], ["Ga", 0.8333, 0.1667, 0.373], ["N", 0.1667, 0.6667, 0.3595], ["N", 0.3333, 1.0, 0.3595], ["N", 0.1667, 0.1667, 0.3595], ["N", 0.3333, 0.5, 0.3595], ["N", 0.5, 0.8333, 0.3595], ["N", 0.5, 0.3333, 0.3595], ["N", 0.6667, 0.6667, 0.3595], ["N", 0.8333, 1.0, 0.3595], ["N", 0.6667, 0.1667, 0.3595], ["N", 0.8333, 0.5, 0.3595], ["N", 0.0, 0.8333, 0.3595], ["N", 1.0, 0.3333, 0.3595], ["H", 0.3333, 1.0, 0.338], ["H", 0.1667, 0.1667, 0.338], ["H", 0.3333, 0.5, 0.338], ["H", 0.5, 0.8333, 0.338], ["H", 0.6667, 0.6667, 0.338], ["H", 0.6667, 0.1667, 0.338], ["H", 0.8333, 0.5, 0.338], ["H", 0.0, 0.8333, 0.338], ["H", 1.0, 0.3333, 0.338], ["Ga", 0.997, 0.4998, 0.0015], ["Ga", 0.1697, 0.8426, 0.001], ["Ga", 0.0024, 0.0049, 0.0016], ["Ga", 0.1633, 0.3359, 0.0039], ["Ga", 0.3364, 0.68, 0.9997], ["Ga", 0.3368, 0.1725, 0.0019], ["Ga", 0.4954, 0.5047, 0.9999], ["Ga", 0.6854, 0.83, 0.9999], ["Ga", 0.5055, 0.0023, 0.0016], ["Ga", 0.6543, 0.3289, 0.0003], ["Ga", 0.8382, 0.6763, 0.9935], ["Ga", 0.8315, 0.1707, 0.9971], ["N", 0.1642, 0.6709, 0.0127], ["N", 0.3377, 0.003, 0.0143], ["N", 0.168, 0.1708, 0.0148], ["N", 0.3293, 0.5084, 0.0138], ["N", 0.5122, 0.8345, 0.0126], ["N", 0.4976, 0.3393, 0.0143], ["N", 0.6676, 0.6595, 0.0137], ["N", 0.8367, 0.0079, 0.0127], ["N", 0.6675, 0.1711, 0.0138], ["N", 0.8272, 0.5001, 0.0103], ["N", 0.9997, 0.8352, 0.0131], ["N", 0.9947, 0.3332, 0.0144], ["Ga", 0.1667, 0.6672, 0.0548], ["Ga", 0.334, 0.0002, 0.0554], ["Ga", 0.1668, 0.1667, 0.0558], ["Ga", 0.334, 0.502, 0.055], ["Ga", 0.5022, 0.833, 0.0545], ["Ga", 0.5001, 0.3346, 0.0553], ["Ga", 0.6673, 0.6654, 0.0545], ["Ga", 0.8334, 0.0016, 0.0546], ["Ga", 0.6676, 0.1677, 0.0548], ["Ga", 0.8316, 0.5008, 0.0536], ["Ga", 0.9985, 0.832, 0.0545], ["Ga", 0.9981, 0.3324, 0.0553], ["N", 0.0, 0.5, 0.0683], ["N", 0.1667, 0.8333, 0.0683], ["N", 0.0, 0.0, 0.0683], ["N", 0.1667, 0.3333, 0.0683], ["N", 0.3333, 0.6667, 0.0683], ["N", 0.3333, 0.1667, 0.0683], ["N", 0.5, 0.5, 0.0683], ["N", 0.6667, 0.8333, 0.0683], ["N", 0.5, 0.0, 0.0683], ["N", 0.6667, 0.3333, 0.0683], ["N", 0.8333, 0.6667, 0.0683], ["N", 0.8333, 0.1667, 0.0683], ["Ga", 0.0, 0.5, 0.1097], ["Ga", 0.1667, 0.8333, 0.1097], ["Ga", 0.0, 0.0, 0.1097], ["Ga", 0.1667, 0.3333, 0.1097], ["Ga", 0.3333, 0.6667, 0.1097], ["Ga", 0.3333, 0.1667, 0.1097], ["Ga", 0.5, 0.5, 0.1097], ["Ga", 0.6667, 0.8333, 0.1097], ["Ga", 0.5, 0.0, 0.1097], ["Ga", 0.6667, 0.3333, 0.1097], ["Ga", 0.8333, 0.6667, 0.1097], ["Ga", 0.8333, 0.1667, 0.1097], ["N", 0.1667, 0.6667, 0.1232], ["N", 0.3333, 1.0, 0.1232], ["N", 0.1667, 0.1667, 0.1232], ["N", 0.3333, 0.5, 0.1232], ["N", 0.5, 0.8333, 0.1232], ["N", 0.5, 0.3333, 0.1232], ["N", 0.6667, 0.6667, 0.1232], ["N", 0.8333, 1.0, 0.1232], ["N", 0.6667, 0.1667, 0.1232], ["N", 0.8333, 0.5, 0.1232], ["N", 0.0, 0.8333, 0.1232], ["N", 1.0, 0.3333, 0.1232], ["Ga", 0.1667, 0.6667, 0.1645], ["Ga", 0.3333, 1.0, 0.1645], ["Ga", 0.1667, 0.1667, 0.1645], ["Ga", 0.3333, 0.5, 0.1645], ["Ga", 0.5, 0.8333, 0.1645], ["Ga", 0.5, 0.3333, 0.1645], ["Ga", 0.6667, 0.6667, 0.1645], ["Ga", 0.8333, 1.0, 0.1645], ["Ga", 0.6667, 0.1667, 0.1645], ["Ga", 0.8333, 0.5, 0.1645], ["Ga", 0.0, 0.8333, 0.1645], ["Ga", 1.0, 0.3333, 0.1645], ["N", 0.0, 0.5, 0.178], ["N", 0.1667, 0.8333, 0.178], ["N", 0.0, 0.0, 0.178], ["N", 0.1667, 0.3333, 0.178], ["N", 0.3333, 0.6667, 0.178], ["N", 0.3333, 0.1667, 0.178], ["N", 0.5, 0.5, 0.178], ["N", 0.6667, 0.8333, 0.178], ["N", 0.5, 0.0, 0.178], ["N", 0.6667, 0.3333, 0.178], ["N", 0.8333, 0.6667, 0.178], ["N", 0.8333, 0.1667, 0.178], ["Ga", 0.0, 0.5, 0.2193], ["Ga", 0.1667, 0.8333, 0.2193], ["Ga", 0.0, 0.0, 0.2193], ["Ga", 0.1667, 0.3333, 0.2193], ["Ga", 0.3333, 0.6667, 0.2193], ["Ga", 0.3333, 0.1667, 0.2193], ["Ga", 0.5, 0.5, 0.2193], ["Ga", 0.6667, 0.8333, 0.2193], ["Ga", 0.5, 0.0, 0.2193], ["Ga", 0.6667, 0.3333, 0.2193], ["Ga", 0.8333, 0.6667, 0.2193], ["Ga", 0.8333, 0.1667, 0.2193], ["N", 0.1667, 0.6667, 0.2328], ["N", 0.3333, 1.0, 0.2328], ["N", 0.1667, 0.1667, 0.2328], ["N", 0.3333, 0.5, 0.2328], ["N", 0.5, 0.8333, 0.2328], ["N", 0.5, 0.3333, 0.2328], ["N", 0.6667, 0.6667, 0.2328], ["N", 0.8333, 1.0, 0.2328], ["N", 0.6667, 0.1667, 0.2328], ["N", 0.8333, 0.5, 0.2328], ["N", 0.0, 0.8333, 0.2328], ["N", 1.0, 0.3333, 0.2328], ["H", 0.3333, 1.0, 0.2544], ["H", 0.1667, 0.1667, 0.2544], ["H", 0.3333, 0.5, 0.2544], ["H", 0.5, 0.8333, 0.2544], ["H", 0.6667, 0.6667, 0.2544], ["H", 0.6667, 0.1667, 0.2544], ["H", 0.8333, 0.5, 0.2544], ["H", 0.0, 0.8333, 0.2544], ["H", 1.0, 0.3333, 0.2544], ["O", 0.0233, 0.4031, 0.7578], ["O", 0.4487, 0.8921, 0.7853], ["O", 0.071, 0.6295, 0.9223], ["N", 0.2296, 0.1956, 0.6702], ["Al", 0.7392, 0.283, 0.6577], ["Al", 0.7159, 0.2567, 0.9397], ["Al", 0.3097, 0.9237, 0.6518], ["O", 0.7232, 0.4249, 0.7952], ["O", 0.6045, 0.5565, 0.8317], ["B", 0.8574, 0.8492, 0.8314], ["O", 0.658, 0.3372, 0.6308], ["Al", 0.1492, 0.0184, 0.7528], ["O", 0.5025, 0.7126, 0.7793], ["Al", 0.4986, 0.2047, 0.8799], ["O", 0.5189, 0.302, 0.7218], ["B", 0.6906, 0.2806, 0.7931], ["O", 0.2702, 0.3828, 0.7648], ["N", 0.3001, 0.0043, 0.82], ["O", 0.7954, 0.1724, 0.6377], ["B", 0.4523, 0.2248, 0.9453], ["O", 0.3922, 0.686, 0.6295], ["O", 0.3221, 0.1664, 0.7664], ["B", 0.8991, 0.7231, 0.792], ["B", 0.5458, 0.1987, 0.7099], ["O", 0.8058, 0.9914, 0.9272], ["O", 0.7988, 0.9154, 0.7585], ["O", 0.5312, 0.1908, 0.7844], ["B", 0.0416, 0.3786, 0.8697], ["N", 0.9258, 0.3749, 0.8636], ["O", 0.0398, 0.0744, 0.7674], ["O", 0.4263, 0.0122, 0.8819], ["O", 0.9766, 0.0761, 0.6268], ["O", 0.3054, 0.2559, 0.6216], ["B", 0.8721, 0.7203, 0.6582], ["N", 0.8124, 0.1835, 0.9583], ["Al", 0.6161, 0.4869, 0.7123], ["O", 0.3456, 0.0899, 0.6422], ["O", 0.8132, 0.799, 0.662], ["N", 0.4607, 0.2427, 0.9159], ["B", 0.4506, 0.252, 0.7787], ["O", 0.8907, 0.6264, 0.8791], ["Al", 0.9655, 0.8068, 0.8786], ["B", 0.4988, 0.8288, 0.6312], ["Al", 0.1446, 0.7301, 0.7613], ["O", 0.9665, 0.7131, 0.6769], ["O", 0.2983, 0.6929, 0.8826], ["Al", 0.8814, 0.0878, 0.6551], ["O", 0.2289, 0.5285, 0.9321], ["B", 0.1858, 0.6187, 0.7061], ["Al", 0.8381, 0.4563, 0.8848], ["B", 0.9, 0.286, 0.7629], ["B", 0.2754, 0.9271, 0.8882], ["O", 0.1442, 0.3658, 0.877], ["O", 0.7383, 0.7615, 0.71], ["O", 0.1849, 0.9678, 0.6885], ["Al", 0.6825, 0.8033, 0.7852], ["Al", 0.0714, 0.7851, 0.9342], ["Al", 0.3613, 0.3094, 0.7399], ["O", 0.4498, 0.6194, 0.683], ["Al", 0.4418, 0.4465, 0.8456], ["B", 0.4417, 0.8694, 0.9503], ["O", 0.973, 0.8504, 0.917], ["N", 0.1683, 0.9096, 0.8691], ["O", 0.1575, 0.7957, 0.6339], ["O", 0.5135, 0.9925, 0.9631], ["O", 0.652, 0.4975, 0.6779], ["Al", 0.0664, 0.4283, 0.66], ["O", 0.1669, 0.9082, 0.9624], ["B", 0.3517, 0.3958, 0.7889], ["B", 0.409, 0.7592, 0.7796], ["Al", 0.8312, 0.5002, 0.7637], ["N", 0.9738, 0.664, 0.7784], ["O", 0.3242, 0.4076, 0.8154], ["O", 0.6333, 0.8638, 0.6286], ["O", 0.7007, 0.0516, 0.8634], ["N", 0.392, 0.5436, 0.8707], ["B", 0.2958, 0.1794, 0.645], ["B", 0.9102, 0.0513, 0.7636], ["O", 0.4534, 0.9262, 0.6293], ["O", 0.4708, 0.5106, 0.9623], ["O", 0.2642, 0.6617, 0.7728], ["N", 0.4796, 0.3925, 0.7796], ["B", 0.383, 0.552, 0.7071], ["O", 0.0587, 0.0437, 0.9607], ["B", 0.1876, 0.0453, 0.9593], ["B", 0.2073, 0.0992, 0.6939], ["B", 0.39, 0.2999, 0.8979], ["O", 0.0312, 0.2512, 0.671], ["B", 0.4073, 0.6769, 0.8742], ["O", 0.9353, 0.6399, 0.9576], ["O", 0.5401, 0.8061, 0.8719], ["Al", 0.2632, 0.7029, 0.9182], ["O", 0.0047, 0.8626, 0.733], ["B", 0.286, 0.4283, 0.886], ["O", 0.7866, 0.3117, 0.7651], ["B", 0.7816, 0.8475, 0.6872], ["N", 0.2604, 0.5488, 0.7179], ["O", 0.5874, 0.274, 0.9601], ["O", 0.4433, 0.4763, 0.7202], ["N", 0.308, 0.3558, 0.9087], ["N", 0.138, 0.6947, 0.7227], ["Al", 0.2044, 0.4935, 0.7545], ["O", 0.6782, 0.2947, 0.8729], ["O", 0.7223, 0.2202, 0.8148], ["O", 0.5267, 0.521, 0.6298], ["N", 0.8499, 0.6321, 0.6334], ["O", 0.1508, 0.5972, 0.6769], ["Al", 0.7587, 0.224, 0.8502], ["O", 0.8011, 0.8085, 0.9696], ["Al", 0.0141, 0.6168, 0.6512], ["O", 0.2416, 0.8663, 0.9145], ["O", 0.2323, 0.4123, 0.6518], ["O", 0.6323, 0.2283, 0.6872], ["Al", 0.5579, 0.9634, 0.8925], ["O", 0.0213, 0.4735, 0.9607], ["B", 0.2284, 0.958, 0.8425], ["O", 0.8392, 0.4266, 0.9245], ["O", 0.0678, 0.5161, 0.6274], ["O", 0.9374, 0.8086, 0.8159], ["Al", 0.3235, 0.428, 0.9426], ["O", 0.375, 0.8798, 0.6819], ["O", 0.3277, 0.751, 0.9624], ["Al", 0.7124, 0.8985, 0.8561], ["O", 0.2155, 0.1474, 0.7212], ["O", 0.872, 0.1527, 0.7652], ["Al", 0.8984, 0.9179, 0.9411], ["N", 0.7582, 0.687, 0.78], ["O", 0.1596, 0.3571, 0.964], ["Al", 0.377, 0.0005, 0.7873], ["O", 0.7653, 0.5579, 0.7347], ["O", 0.7497, 0.8756, 0.819], ["O", 0.9028, 0.425, 0.6661], ["Al", 0.0751, 0.8031, 0.7065], ["N", 0.4131, 0.2965, 0.8678], ["N", 0.4707, 0.0613, 0.7221], ["B", 0.959, 0.5402, 0.9409], ["B", 0.1288, 0.4525, 0.9519], ["Al", 0.6642, 0.4938, 0.6433], ["O", 0.4618, 0.844, 0.9227], ["B", 0.7718, 0.0876, 0.9354], ["Al", 0.821, 0.7566, 0.7417], ["N", 0.322, 0.1675, 0.9613], ["O", 0.6797, 0.1101, 0.9164], ["B", 0.424, 0.9637, 0.7031], ["N", 0.8636, 0.8731, 0.8605], ["B", 0.1678, 0.2811, 0.6652], ["Al", 0.4109, 0.5566, 0.6497], ["O", 0.8037, 0.9794, 0.6842], ["O", 0.2268, 0.9142, 0.764], ["Al", 0.6368, 0.5213, 0.7989]]}, "structure_after_r2scan": {"lattice_angstrom": [[9.567, 5.524, 0.0], [-9.567, 5.524, 0.0], [0.0, 0.0, 47.37]], "sites_fractional": [["Ga", 0.0079, 0.4962, 0.5917], ["Ga", 0.1651, 0.8299, 0.5942], ["Ga", 0.9931, 0.004, 0.5931], ["Ga", 0.1725, 0.3171, 0.5918], ["Ga", 0.3303, 0.6639, 0.5909], ["Ga", 0.3316, 0.1666, 0.5915], ["Ga", 0.5013, 0.4983, 0.5916], ["Ga", 0.6633, 0.8329, 0.5915], ["Ga", 0.4957, 0.996, 0.5903], ["Ga", 0.6694, 0.3319, 0.592], ["Ga", 0.8408, 0.6668, 0.5945], ["Ga", 0.8312, 0.1612, 0.5971], ["N", 0.1682, 0.6684, 0.5779], ["N", 0.3299, 0.9978, 0.579], ["N", 0.1614, 0.1537, 0.576], ["N", 0.3314, 0.4955, 0.5797], ["N", 0.4957, 0.8291, 0.5767], ["N", 0.5032, 0.3325, 0.5786], ["N", 0.6712, 0.6675, 0.5797], ["N", 0.8259, 0.9986, 0.5786], ["N", 0.6672, 0.1635, 0.5802], ["N", 0.8391, 0.498, 0.5791], ["N", 0.001, 0.8368, 0.5808], ["N", 0.0025, 0.3235, 0.5811], ["Ga", 0.1671, 0.6677, 0.5372], ["Ga", 0.332, 0.9993, 0.5376], ["Ga", 0.1655, 0.1646, 0.5363], ["Ga", 0.3329, 0.4994, 0.5376], ["Ga", 0.4999, 0.8329, 0.5366], ["Ga", 0.5005, 0.3331, 0.5374], ["Ga", 0.6684, 0.6677, 0.5381], ["Ga", 0.8326, 0.0006, 0.5378], ["Ga", 0.6678, 0.1664, 0.5382], ["Ga", 0.8342, 0.5003, 0.5379], ["Ga", 0.0003, 0.8345, 0.5387], ["Ga", 0.9996, 0.3308, 0.5386], ["N", 0.0, 0.5, 0.524], ["N", 0.1667, 0.8333, 0.524], ["N", 0.0, 0.0, 0.524], ["N", 0.1667, 0.3333, 0.524], ["N", 0.3333, 0.6667, 0.524], ["N", 0.3333, 0.1667, 0.524], ["N", 0.5, 0.5, 0.524], ["N", 0.6667, 0.8333, 0.524], ["N", 0.5, 0.0, 0.524], ["N", 0.6667, 0.3333, 0.524], ["N", 0.8333, 0.6667, 0.524], ["N", 0.8333, 0.1667, 0.524], ["Ga", 0.0, 0.5, 0.4827], ["Ga", 0.1667, 0.8333, 0.4827], ["Ga", 0.0, 0.0, 0.4827], ["Ga", 0.1667, 0.3333, 0.4827], ["Ga", 0.3333, 0.6667, 0.4827], ["Ga", 0.3333, 0.1667, 0.4827], ["Ga", 0.5, 0.5, 0.4827], ["Ga", 0.6667, 0.8333, 0.4827], ["Ga", 0.5, 0.0, 0.4827], ["Ga", 0.6667, 0.3333, 0.4827], ["Ga", 0.8333, 0.6667, 0.4827], ["Ga", 0.8333, 0.1667, 0.4827], ["N", 0.1667, 0.6667, 0.4691], ["N", 0.3333, 1.0, 0.4691], ["N", 0.1667, 0.1667, 0.4691], ["N", 0.3333, 0.5, 0.4691], ["N", 0.5, 0.8333, 0.4691], ["N", 0.5, 0.3333, 0.4691], ["N", 0.6667, 0.6667, 0.4691], ["N", 0.8333, 1.0, 0.4691], ["N", 0.6667, 0.1667, 0.4691], ["N", 0.8333, 0.5, 0.4691], ["N", 0.0, 0.8333, 0.4691], ["N", 1.0, 0.3333, 0.4691], ["Ga", 0.1667, 0.6667, 0.4278], ["Ga", 0.3333, 1.0, 0.4278], ["Ga", 0.1667, 0.1667, 0.4278], ["Ga", 0.3333, 0.5, 0.4278], ["Ga", 0.5, 0.8333, 0.4278], ["Ga", 0.5, 0.3333, 0.4278], ["Ga", 0.6667, 0.6667, 0.4278], ["Ga", 0.8333, 1.0, 0.4278], ["Ga", 0.6667, 0.1667, 0.4278], ["Ga", 0.8333, 0.5, 0.4278], ["Ga", 0.0, 0.8333, 0.4278], ["Ga", 1.0, 0.3333, 0.4278], ["N", 0.0, 0.5, 0.4143], ["N", 0.1667, 0.8333, 0.4143], ["N", 0.0, 0.0, 0.4143], ["N", 0.1667, 0.3333, 0.4143], ["N", 0.3333, 0.6667, 0.4143], ["N", 0.3333, 0.1667, 0.4143], ["N", 0.5, 0.5, 0.4143], ["N", 0.6667, 0.8333, 0.4143], ["N", 0.5, 0.0, 0.4143], ["N", 0.6667, 0.3333, 0.4143], ["N", 0.8333, 0.6667, 0.4143], ["N", 0.8333, 0.1667, 0.4143], ["Ga", 0.0, 0.5, 0.373], ["Ga", 0.1667, 0.8333, 0.373], ["Ga", 0.0, 0.0, 0.373], ["Ga", 0.1667, 0.3333, 0.373], ["Ga", 0.3333, 0.6667, 0.373], ["Ga", 0.3333, 0.1667, 0.373], ["Ga", 0.5, 0.5, 0.373], ["Ga", 0.6667, 0.8333, 0.373], ["Ga", 0.5, 0.0, 0.373], ["Ga", 0.6667, 0.3333, 0.373], ["Ga", 0.8333, 0.6667, 0.373], ["Ga", 0.8333, 0.1667, 0.373], ["N", 0.1667, 0.6667, 0.3595], ["N", 0.3333, 1.0, 0.3595], ["N", 0.1667, 0.1667, 0.3595], ["N", 0.3333, 0.5, 0.3595], ["N", 0.5, 0.8333, 0.3595], ["N", 0.5, 0.3333, 0.3595], ["N", 0.6667, 0.6667, 0.3595], ["N", 0.8333, 1.0, 0.3595], ["N", 0.6667, 0.1667, 0.3595], ["N", 0.8333, 0.5, 0.3595], ["N", 0.0, 0.8333, 0.3595], ["N", 1.0, 0.3333, 0.3595], ["H", 0.3333, 1.0, 0.338], ["H", 0.1667, 0.1667, 0.338], ["H", 0.3333, 0.5, 0.338], ["H", 0.5, 0.8333, 0.338], ["H", 0.6667, 0.6667, 0.338], ["H", 0.6667, 0.1667, 0.338], ["H", 0.8333, 0.5, 0.338], ["H", 0.0, 0.8333, 0.338], ["H", 1.0, 0.3333, 0.338], ["Ga", 0.9983, 0.5006, 0.001], ["Ga", 0.1706, 0.8423, 0.0006], ["Ga", 0.0021, 0.0043, 0.0009], ["Ga", 0.1645, 0.3366, 0.0035], ["Ga", 0.3379, 0.68, 0.9997], ["Ga", 0.3374, 0.1728, 0.0015], ["Ga", 0.4966, 0.5055, 0.9999], ["Ga", 0.6863, 0.83, 0.9995], ["Ga", 0.5063, 0.0018, 0.0013], ["Ga", 0.655, 0.3286, 0.9998], ["Ga", 0.8402, 0.6772, 0.9932], ["Ga", 0.8314, 0.1716, 0.9967], ["N", 0.165, 0.6713, 0.0128], ["N", 0.3384, 0.0032, 0.0142], ["N", 0.1684, 0.1709, 0.0146], ["N", 0.3301, 0.5085, 0.014], ["N", 0.5134, 0.8347, 0.0129], ["N", 0.4983, 0.3392, 0.0142], ["N", 0.6693, 0.6602, 0.0137], ["N", 0.8376, 0.0085, 0.0126], ["N", 0.6675, 0.1709, 0.0139], ["N", 0.8283, 0.4999, 0.0103], ["N", 0.0012, 0.8359, 0.013], ["N", 0.9959, 0.334, 0.0142], ["Ga", 0.1666, 0.6673, 0.0546], ["Ga", 0.3341, 0.0002, 0.0551], ["Ga", 0.1668, 0.1668, 0.0554], ["Ga", 0.3338, 0.502, 0.0549], ["Ga", 0.5025, 0.8331, 0.0544], ["Ga", 0.5002, 0.3346, 0.055], ["Ga", 0.6675, 0.6655, 0.0543], ["Ga", 0.8335, 0.0018, 0.0542], ["Ga", 0.6675, 0.1676, 0.0546], ["Ga", 0.8315, 0.5007, 0.0532], ["Ga", 0.9987, 0.8322, 0.0542], ["Ga", 0.9982, 0.3325, 0.055], ["N", 0.0, 0.5, 0.0683], ["N", 0.1667, 0.8333, 0.0683], ["N", 0.0, 0.0, 0.0683], ["N", 0.1667, 0.3333, 0.0683], ["N", 0.3333, 0.6667, 0.0683], ["N", 0.3333, 0.1667, 0.0683], ["N", 0.5, 0.5, 0.0683], ["N", 0.6667, 0.8333, 0.0683], ["N", 0.5, 0.0, 0.0683], ["N", 0.6667, 0.3333, 0.0683], ["N", 0.8333, 0.6667, 0.0683], ["N", 0.8333, 0.1667, 0.0683], ["Ga", 0.0, 0.5, 0.1097], ["Ga", 0.1667, 0.8333, 0.1097], ["Ga", 0.0, 0.0, 0.1097], ["Ga", 0.1667, 0.3333, 0.1097], ["Ga", 0.3333, 0.6667, 0.1097], ["Ga", 0.3333, 0.1667, 0.1097], ["Ga", 0.5, 0.5, 0.1097], ["Ga", 0.6667, 0.8333, 0.1097], ["Ga", 0.5, 0.0, 0.1097], ["Ga", 0.6667, 0.3333, 0.1097], ["Ga", 0.8333, 0.6667, 0.1097], ["Ga", 0.8333, 0.1667, 0.1097], ["N", 0.1667, 0.6667, 0.1232], ["N", 0.3333, 1.0, 0.1232], ["N", 0.1667, 0.1667, 0.1232], ["N", 0.3333, 0.5, 0.1232], ["N", 0.5, 0.8333, 0.1232], ["N", 0.5, 0.3333, 0.1232], ["N", 0.6667, 0.6667, 0.1232], ["N", 0.8333, 1.0, 0.1232], ["N", 0.6667, 0.1667, 0.1232], ["N", 0.8333, 0.5, 0.1232], ["N", 0.0, 0.8333, 0.1232], ["N", 1.0, 0.3333, 0.1232], ["Ga", 0.1667, 0.6667, 0.1645], ["Ga", 0.3333, 1.0, 0.1645], ["Ga", 0.1667, 0.1667, 0.1645], ["Ga", 0.3333, 0.5, 0.1645], ["Ga", 0.5, 0.8333, 0.1645], ["Ga", 0.5, 0.3333, 0.1645], ["Ga", 0.6667, 0.6667, 0.1645], ["Ga", 0.8333, 1.0, 0.1645], ["Ga", 0.6667, 0.1667, 0.1645], ["Ga", 0.8333, 0.5, 0.1645], ["Ga", 0.0, 0.8333, 0.1645], ["Ga", 1.0, 0.3333, 0.1645], ["N", 0.0, 0.5, 0.178], ["N", 0.1667, 0.8333, 0.178], ["N", 0.0, 0.0, 0.178], ["N", 0.1667, 0.3333, 0.178], ["N", 0.3333, 0.6667, 0.178], ["N", 0.3333, 0.1667, 0.178], ["N", 0.5, 0.5, 0.178], ["N", 0.6667, 0.8333, 0.178], ["N", 0.5, 0.0, 0.178], ["N", 0.6667, 0.3333, 0.178], ["N", 0.8333, 0.6667, 0.178], ["N", 0.8333, 0.1667, 0.178], ["Ga", 0.0, 0.5, 0.2193], ["Ga", 0.1667, 0.8333, 0.2193], ["Ga", 0.0, 0.0, 0.2193], ["Ga", 0.1667, 0.3333, 0.2193], ["Ga", 0.3333, 0.6667, 0.2193], ["Ga", 0.3333, 0.1667, 0.2193], ["Ga", 0.5, 0.5, 0.2193], ["Ga", 0.6667, 0.8333, 0.2193], ["Ga", 0.5, 0.0, 0.2193], ["Ga", 0.6667, 0.3333, 0.2193], ["Ga", 0.8333, 0.6667, 0.2193], ["Ga", 0.8333, 0.1667, 0.2193], ["N", 0.1667, 0.6667, 0.2328], ["N", 0.3333, 1.0, 0.2328], ["N", 0.1667, 0.1667, 0.2328], ["N", 0.3333, 0.5, 0.2328], ["N", 0.5, 0.8333, 0.2328], ["N", 0.5, 0.3333, 0.2328], ["N", 0.6667, 0.6667, 0.2328], ["N", 0.8333, 1.0, 0.2328], ["N", 0.6667, 0.1667, 0.2328], ["N", 0.8333, 0.5, 0.2328], ["N", 0.0, 0.8333, 0.2328], ["N", 1.0, 0.3333, 0.2328], ["H", 0.3333, 1.0, 0.2544], ["H", 0.1667, 0.1667, 0.2544], ["H", 0.3333, 0.5, 0.2544], ["H", 0.5, 0.8333, 0.2544], ["H", 0.6667, 0.6667, 0.2544], ["H", 0.6667, 0.1667, 0.2544], ["H", 0.8333, 0.5, 0.2544], ["H", 0.0, 0.8333, 0.2544], ["H", 1.0, 0.3333, 0.2544], ["O", 0.0387, 0.4166, 0.7576], ["O", 0.459, 0.9027, 0.7878], ["O", 0.0732, 0.6317, 0.9224], ["N", 0.2376, 0.2091, 0.6695], ["Al", 0.7498, 0.2932, 0.6581], ["Al", 0.7154, 0.2594, 0.9386], ["Al", 0.3052, 0.9429, 0.6523], ["O", 0.7382, 0.437, 0.7956], ["O", 0.6171, 0.5648, 0.8322], ["B", 0.8673, 0.8592, 0.8315], ["O", 0.6647, 0.345, 0.6314], ["Al", 0.1676, 0.0329, 0.7528], ["O", 0.5179, 0.7283, 0.7787], ["Al", 0.5041, 0.209, 0.8794], ["O", 0.5329, 0.3158, 0.7217], ["B", 0.7029, 0.2918, 0.7931], ["O", 0.2867, 0.3985, 0.7643], ["N", 0.32, 0.0302, 0.8219], ["O", 0.8049, 0.1826, 0.6378], ["B", 0.4545, 0.2265, 0.9452], ["O", 0.3965, 0.6967, 0.63], ["O", 0.337, 0.1822, 0.7656], ["B", 0.9136, 0.7362, 0.7922], ["B", 0.5569, 0.2103, 0.7101], ["O", 0.8047, 0.9917, 0.9282], ["O", 0.8184, 0.9288, 0.7588], ["O", 0.5449, 0.2036, 0.7842], ["B", 0.0501, 0.3807, 0.8687], ["N", 0.9339, 0.3797, 0.8639], ["O", 0.0588, 0.0921, 0.7663], ["O", 0.4299, 0.0158, 0.8823], ["O", 0.9846, 0.0831, 0.6268], ["O", 0.2934, 0.2786, 0.6201], ["B", 0.8791, 0.729, 0.6584], ["N", 0.812, 0.1872, 0.9582], ["Al", 0.6321, 0.5013, 0.713], ["O", 0.3279, 0.1006, 0.6352], ["O", 0.8189, 0.8067, 0.662], ["N", 0.4678, 0.2464, 0.916], ["B", 0.4653, 0.2654, 0.7783], ["O", 0.8986, 0.632, 0.8792], ["Al", 0.9719, 0.8122, 0.878], ["B", 0.4995, 0.8416, 0.6315], ["Al", 0.1606, 0.7457, 0.7618], ["O", 0.9771, 0.7265, 0.6768], ["O", 0.3007, 0.6948, 0.8813], ["Al", 0.8923, 0.0994, 0.6552], ["O", 0.2302, 0.5319, 0.9314], ["B", 0.2014, 0.6358, 0.7063], ["Al", 0.8446, 0.4609, 0.8841], ["B", 0.9151, 0.2993, 0.7627], ["B", 0.2797, 0.9327, 0.888], ["O", 0.1509, 0.3626, 0.8754], ["O", 0.7549, 0.7753, 0.7106], ["O", 0.2031, 0.9815, 0.6851], ["Al", 0.6976, 0.816, 0.7848], ["Al", 0.0738, 0.7872, 0.9336], ["Al", 0.3775, 0.3249, 0.7397], ["O", 0.4709, 0.643, 0.6838], ["Al", 0.4531, 0.4546, 0.8455], ["B", 0.4424, 0.8664, 0.9503], ["O", 0.9764, 0.854, 0.9169], ["N", 0.1739, 0.9195, 0.869], ["O", 0.1612, 0.8047, 0.6337], ["O", 0.5162, 0.9896, 0.9631], ["O", 0.6645, 0.5116, 0.6785], ["Al", 0.0765, 0.4425, 0.6613], ["O", 0.168, 0.9089, 0.9623], ["B", 0.3676, 0.41, 0.7886], ["B", 0.4225, 0.7724, 0.7802], ["Al", 0.8468, 0.5136, 0.7641], ["N", 0.9894, 0.6777, 0.7787], ["O", 0.3382, 0.4197, 0.8151], ["O", 0.6345, 0.8767, 0.6285], ["O", 0.7064, 0.0558, 0.8635], ["N", 0.3985, 0.5472, 0.8708], ["B", 0.2858, 0.1955, 0.6423], ["B", 0.9279, 0.0662, 0.7631], ["O", 0.4529, 0.938, 0.6288], ["O", 0.4726, 0.5174, 0.9627], ["O", 0.2785, 0.6751, 0.773], ["N", 0.4952, 0.4062, 0.7794], ["B", 0.4003, 0.5706, 0.7073], ["O", 0.06, 0.0445, 0.9606], ["B", 0.1892, 0.0462, 0.9588], ["B", 0.2226, 0.1127, 0.6924], ["B", 0.3979, 0.3064, 0.8979], ["O", 0.04, 0.2633, 0.6711], ["B", 0.4114, 0.6792, 0.8735], ["O", 0.9377, 0.6421, 0.9578], ["O", 0.5443, 0.8095, 0.8717], ["Al", 0.2639, 0.7047, 0.9165], ["O", 0.0238, 0.8794, 0.7322], ["B", 0.2913, 0.4294, 0.8852], ["O", 0.8017, 0.325, 0.765], ["B", 0.7938, 0.8586, 0.6875], ["N", 0.2757, 0.5643, 0.7177], ["O", 0.5899, 0.2754, 0.9606], ["O", 0.4589, 0.4919, 0.72], ["N", 0.3151, 0.3614, 0.9087], ["N", 0.1575, 0.7146, 0.7228], ["Al", 0.2196, 0.5083, 0.7544], ["O", 0.6848, 0.2985, 0.873], ["O", 0.7336, 0.2295, 0.8147], ["O", 0.532, 0.5285, 0.6308], ["N", 0.8566, 0.6389, 0.6338], ["O", 0.1608, 0.6126, 0.6772], ["Al", 0.7658, 0.2285, 0.8502], ["O", 0.8041, 0.8108, 0.9697], ["Al", 0.0233, 0.6277, 0.6516], ["O", 0.2429, 0.8676, 0.914], ["O", 0.246, 0.4322, 0.6552], ["O", 0.6411, 0.2385, 0.6868], ["Al", 0.5605, 0.9649, 0.892], ["O", 0.0235, 0.4756, 0.9606], ["B", 0.238, 0.9742, 0.8429], ["O", 0.8417, 0.43, 0.9242], ["O", 0.075, 0.5234, 0.6278], ["O", 0.9505, 0.822, 0.8161], ["Al", 0.3288, 0.4367, 0.9419], ["O", 0.3885, 0.9024, 0.6799], ["O", 0.3298, 0.7502, 0.9631], ["Al", 0.7174, 0.9027, 0.8557], ["O", 0.2331, 0.1569, 0.7197], ["O", 0.8866, 0.1656, 0.765], ["Al", 0.8994, 0.9186, 0.9407], ["N", 0.7721, 0.6984, 0.78], ["O", 0.1656, 0.364, 0.964], ["Al", 0.3899, 0.013, 0.7896], ["O", 0.7831, 0.5713, 0.7347], ["O", 0.7598, 0.8858, 0.8189], ["O", 0.9118, 0.4365, 0.6668], ["Al", 0.0908, 0.8171, 0.7059], ["N", 0.4227, 0.3052, 0.8681], ["N", 0.4822, 0.0733, 0.722], ["B", 0.9602, 0.542, 0.9405], ["B", 0.1315, 0.4561, 0.9514], ["Al", 0.6707, 0.5014, 0.644], ["O", 0.4606, 0.842, 0.9225], ["B", 0.7716, 0.0895, 0.9357], ["Al", 0.8401, 0.7707, 0.7421], ["N", 0.3241, 0.1678, 0.9611], ["O", 0.679, 0.1095, 0.9165], ["B", 0.4379, 0.9804, 0.702], ["N", 0.8687, 0.8784, 0.8608], ["B", 0.1784, 0.2986, 0.6667], ["Al", 0.4239, 0.575, 0.6511], ["O", 0.8182, 0.9916, 0.6843], ["O", 0.2412, 0.9289, 0.7658], ["Al", 0.6514, 0.5333, 0.7993]]}, "definitions": "The barrier for holes is the channel's valence edge less the insulator's, and that for electrons is the insulator's conduction edge less the channel's. By our own rule, the glass's valence edge passes over one filled level for every 20 anions, which in oxides usually puts it 0.2 to 0.7 eV under the highest, and with nitrogen can put it further. Its conduction edge passes over up to as many empty levels that are spread over fewer than ten atoms.", "run_times": ["r²SCAN and HSE06 on the channel's crystal (4 atoms): 11 s on 16 vCPUs (Intel Xeon).", "melt, quench and vibrations of the glass with PET-MAD, 6 runs (132 atoms): 3,272 to 4,086 s each on 4 vCPUs (AMD EPYC).", "r²SCAN relaxation of the glass in the DFT code, 6 runs (132 atoms): 160 to 416 s each on 16 vCPUs (AMD EPYC, Intel Xeon).", "levels of the glass in the DFT code, once with HSE06 and twice with dielectric-dependent PBE0, 6 runs (132 atoms): 178 to 920 s each on 16 vCPUs (AMD EPYC, Intel Xeon).", "melt and quench of the insulator on the channel with PET-MAD, 10 runs (318 atoms): 920 to 4,682 s each on 16 vCPUs (AMD EPYC, Intel Xeon).", "r²SCAN relaxation of the stack in the DFT code, 10 runs (408 atoms): 345 to 1,339 s each on 16 vCPUs (AMD EPYC, Intel Xeon)."]}